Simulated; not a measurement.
{"formula": "Mg2AgIn2", "space_group": "Amm2", "property": "plasma frequency and Fermi velocity", "method": {"name": "r²SCAN", "program": "The DFT code and BoltzTraP2 26.3.1", "known_error": "In our tests on 28 metals, its plasma frequencies missed the measured ones by 13% in the median and were mostly too high, most of all in the magnets Fe and FeSn, at 1.7 and 2.6 times the measured."}, "notes": ["BoltzTraP2 interpolated the bands from 2223 irreducible k-points. The sums over the Fermi surface are at 300 K, without spin–orbit coupling. The plasma frequency is Drude's, unscreened. All electrons are taken to have one mean free path λ, which isn't calculated. Correlations that make electrons heavier are left out."], "structure": {"cell": {"a": 3.186, "b": 4.596, "c": 14.836}, "sites": [["Mg", "2a", 0, 0, 0], ["Mg", "2a", 0, 0, 0.2234], ["Ag", "2b", 0.5, 0, 0.4184], ["In", "2b", 0.5, 0, 0.6081], ["In", "2b", 0.5, 0, 0.8138]], "relaxed_in": "r²SCAN", "starting_structure": "a calculated one from the Alexandria database"}, "values": {"plasma_frequency_eV": 7.77, "rms_fermi_velocity_1e5_m_per_s": 12.3, "resistivity_times_mean_free_path_1e-16_ohm_m2": 10.6, "lowest_plasma_frequency_eV": 7.26, "highest_plasma_frequency_eV": 8.02, "resistivity_times_mean_free_path_along_best_axis_1e-16_ohm_m2": 9.98, "resistivity_times_mean_free_path_along_worst_axis_1e-16_ohm_m2": 11.6}, "ground_state": {"method": "r²SCAN", "program": "dft", "energy_above_hull_meV_per_atom": 49, "magnetic_order": "none"}, "notes_on_the_results": {"notes": ["The plasma frequency is 8.02 eV along c, 8.02 along a and 7.26 along b, with a root mean square of 7.77. On their own k-mesh, these sums have 0.33 states per eV and atom at the Fermi level.", "The resistivity times λ is 9.98 × 10⁻¹⁶ Ω m² along a, 10.2 along c and 11.6 along b, with a harmonic mean of 10.6."]}, "run_times": {"this_property": ["r²SCAN single point with band energies, 5 runs (5 atoms, 432 k-points): from 12 s (bands at 126 k-points) to 24 s (bands at 320 k-points) on 4 vCPUs (AMD EPYC), summing to 99 s.", "r²SCAN single point with band energies, 2 runs (5 atoms, 432 k-points): 13 s (bands at 808 k-points) and 32 s (bands at 2,223 k-points) on 16 vCPUs.", "BoltzTraP2, band interpolation and Boltzmann transport, 4 runs (5 atoms, 6 bands): from 16 s (336 irreducible k-points) to 46 s (2,223 irreducible k-points) on 4 vCPUs (AMD EPYC), summing to 1.7 min.", "Together these used 25 vCPU-minutes."]}}